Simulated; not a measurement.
{"formula": "Zr5Sn3", "space_group": "P6_3/mcm", "property": "optical response and colour of a metal", "method": {"name": "r²SCAN", "program": "dft", "known_error": "In our tests on 21 metals, its reflectance near 633 nm missed the measured one by 4 percentage points in the median, but by 19 to 28 in copper, TiN and AuAl₂, and in an earlier test by 38 in VN."}, "notes": ["The spectrum is that of independent particles, without local fields or spin–orbit coupling. The free electrons' damping isn't calculated, but taken as 0.1 eV. The transitions between bands are smeared by 0.1 eV, and their lifetimes, which would smooth peaks and dips, are left out.", "A reflectance is a flat surface's at normal incidence, and the colour is that of its mirror reflection in daylight. They and ε are means over polarisations. The film is free-standing and has that mean ε, and the sunlight is AM1.5G. The sphere is far smaller than the wavelength, and a value for a range is a mean over photon energy.", "The lowest plasmon is taken as the first energy at which ε₁ rises through zero with an ε₂ under 2, or under 5 if that zero is sharp. The strongest peak of energy loss can lie far higher. Over 8 eV ε₁ often grazes zero, so the plasmon can be many eV wide, and another zero could have counted. Its energy hasn't been tested against measurement."], "structure": {"cell": {"a": 8.521, "c": 5.795}, "sites": [["Zr", "4d", "1/3", "2/3", 0], ["Zr", "6g", 0.2484, 0, 0.25], ["Sn", "6g", 0.6089, 0, 0.25]], "relaxed_in": "r²SCAN", "starting_structure": "a calculated one from the Materials Project"}, "values": {"unscreened_plasma_energy_of_free_electrons_eV": 2.48, "least_unscreened_plasma_energy_over_polarisations_eV": 2.1, "polarisation_of_plasmon_and_onset": "along c", "lowest_plasmon_eV": 16.23, "interband_onset_eV": null, "reflectance_percent": {"450 nm": 45, "550 nm": 52, "633 nm": 53, "650 nm": 53}, "permittivity_at_633_nm": {"ε1": 2.3, "ε2": 22}, "interband_ε2": {"0.5 eV": 43, "0.75 eV": 33, "1 eV": 22, "1.25 eV": 23, "1.5 eV": 24, "2 eV": 21, "3 eV": 12, "5 eV": 11}, "colour_CIELAB": {"L*": 77, "a*": -2, "b*": 7, "C*": 7}, "sunlight_absorbed_by_an_opaque_piece_percent": 48, "daylight_through_a_10_nm_film_percent": 24, "width_of_hyperbolic_range_eV": 0.0, "absorption_of_a_small_sphere_in_water_um2_per_um3": {"400 to 700 nm": 16, "700 to 1350 nm": 4.6}, "mean_interband_ε2_from_800_to_2500_nm": 27}, "ground_state": {"method": "r²SCAN", "program": "dft", "energy_above_hull_meV_per_atom": 0, "magnetic_order": "none"}, "notes_on_the_results": {"notes": ["The free electrons' plasma energy is 2.48 eV (2.1 across c and 3.1 along c). The plasmon is given for light polarised along c, where the crystal conducts best. That polarisation's ε₁ first rises through zero at 1.03 eV, but with an ε₂ of 24 that is too damped to count as a plasmon. The lowest zero that is sharp, or has little loss, is the plasmon at 16.23 eV.", "Up to 8 eV, the mean ε₂ of the transitions between bands has local peaks of 12 at 4.7 eV and 11 at 5.9 eV. For light polarised along c, the ε₂ of the transitions between bands is already over 1 at 0.3 eV, the lowest energy that is looked at, so no onset is given. A clear window, in which it stays under 1 just above the plasmon, is looked for only where the plasmon lies under 5 eV.", "At 633 nm, by axis, ε is 4.9 + 19i across c and −2.9 + 27i along c. Depending on the polarisation, it reflects 49% across c and 60% along c, a contrast of 11 points.", "The absorption of a small sphere of it in water has no strong, clear peak between 0.5 and 5 eV, but rises to 43 μm² per μm³ by 5 eV. The sphere's plasmon needs ε₁ near −3.5 and a small ε₂.", "From 4.66 eV to 5.44 eV, ε₁ is negative for one polarisation and positive for another, and that is the widest of several such stretches. But to count as hyperbolic it has to be larger in size than ε₂ in both, and no such range is 0.05 eV wide. Within that stretch it comes nearest at 4.99 eV, where ε is 1.0 + 11i across c and −1.0 + 11i along c."]}, "run_times": {"this_property": ["r²SCAN single point with independent-particle optics (16 atoms, 200 k-points, 152 empty bands): 68 min on 4 vCPUs (AMD EPYC)."]}}